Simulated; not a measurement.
{"formula": "SrCa2CdF8", "space_group": "Pmmm", "property": "Bader charges", "method": {"name": "r²SCAN, with Bader's analysis of the density", "program": "our DFT code", "known_error": "In our tests on over 100 crystals, our DFT code's and VASP's mean charges of an element differed by 0.01 e in the median, and by about 0.3 e at most, in perchlorates, where our DFT code's match a calculation with all the electrons."}, "notes": ["A Bader charge is not an oxidation state: in a salt it's usually smaller, and in an alloy it also counts how the atoms share the space.", "Our own script averages the atoms' charges, and gives any maximum of the density on a bond between two like atoms of a non-metal or metalloid to those atoms.", "The remaining notes are on the crystal's structure and ground state.", "The gap of a halide in r²SCAN is typically 25 to 35% too narrow, by our tests."], "values": {"mean_charges_e": {"Sr": 1.71, "Ca": 1.7, "Cd": 1.53, "F": -0.83}, "mean_basin_volumes_Å3": {"Sr": 15.6, "Ca": 11.5, "Cd": 13.9, "F": 14.4}}, "structure": {"cell": {"a": 3.911, "b": 5.527, "c": 7.769}, "sites": [["Sr", "1a", 0, 0, 0], ["Ca", "2t", 0.5, 0.5, 0.2571], ["Cd", "1c", 0, 0, 0.5], ["F", "2o", 0.5, 0.265, 0], ["F", "2p", 0.5, 0.2462, 0.5], ["F", "4u", 0, 0.256, 0.2614]], "relaxed_in": "r²SCAN", "starting_structure": "a calculated one from the Alexandria database"}, "ground_state": {"method": "r²SCAN", "program": "our DFT code", "energy_above_hull_meV_per_atom": 13, "magnetic_order": "none"}, "run_times": {"this_property": ["Our DFT code, r²SCAN single point with Bader charges (12 atoms, 240 k-points): 17 s on 4 vCPUs (Intel Xeon)."]}}